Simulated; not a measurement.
{"formula": "Ni2CuB2", "space_group": "P4/mbm", "property": "orbital make-up of the electronic states", "method": {"name": "r²SCAN, with Löwdin's projections of the states", "program": "our DFT code", "known_error": "In our tests on 61 crystals, our DFT code and VASP agreed within 0.05 eV on a centre and 1 point on a share nine times in ten, but another choice of orbitals often changes a share by 10 to 60% of itself, and typically moves a centre by 0.1 eV, or by 0.3 for an early metal's d and 0.7 for a metal's p."}, "notes": ["Our DFT code projects the states on free atoms' orbitals, made orthogonal by Löwdin's method, and our own script averages over energy, so counts and shares are approximate.", "A shell's centre is the mean energy of the middle 80% of its filled states, over all its element's atoms, and its marks are the means around their 10% and 90% points. Its count includes its share of the bonds, so a formally empty shell has one too.", "Energies are from the Fermi level, and states are counted down to −12 eV, or −17 for B 2p. A shell may have gaps between its marks, so its centre is a mean and needn't be a level. Weight in a distant band can pull a mark far out, and the centre too.", "Densities of states are of both spins, and are converged to about 5%, except beside narrow peaks and in dips. Those at the Fermi level are averaged over about 0.1 eV, so beside a steep edge they take in its tail.", "The rest of the states lies in shells that aren't named, such as most elements' outer s, or in no orbital, as between the atoms. Most metals' empty p shells aren't projected on, so their neighbours' counts and shares take in part of that weight."], "structure": {"cell": {"a": 5.565, "c": 2.733}, "sites": [["Ni", "4g", 0.1648, 0.6648, 0], ["Cu", "2b", 0, 0, 0.5], ["B", "4h", 0.3813, 0.8813, 0.5]], "relaxed_in": "r²SCAN", "starting_structure": "a calculated one from the Alexandria database"}, "values": {"filled_shells": {"Ni 3d": {"electrons_per_atom": 8.8, "centre_eV": -2.62, "lower_mark_eV": -5.2, "upper_mark_eV": -1.0}, "Cu 3d": {"electrons_per_atom": 9.6, "centre_eV": -3.57, "lower_mark_eV": -5.3, "upper_mark_eV": -1.8}, "B 2p": {"electrons_per_atom": 2.8, "centre_eV": -5.24, "lower_mark_eV": -9.3, "upper_mark_eV": -1.1}}, "states_at_the_fermi_level_per_eV_per_atom": 0.31, "mean_states_per_eV_per_atom_in_ranges_from_the_fermi_level": {"−1.5 to 0 eV": 0.74, "−0.3 to 0 eV": 0.37, "0 to 0.3 eV": 0.28, "0 to 1.5 eV": 0.18}, "shares_at_the_fermi_level_percent": {"Ni 3d": 51, "B 2p": 30, "Cu 3d": 6, "the rest": 13}, "states_at_the_fermi_level_per_eV_per_atom_of_its_element": {"Ni 3d": 0.4, "Cu 3d": 0.097, "B 2p": 0.23}}, "ground_state": {"method": "r²SCAN", "program": "our DFT code", "energy_above_hull_meV_per_atom": 64, "magnetic_order": "none"}, "notes_on_the_results": {"notes": ["Within 1.5 eV of the Fermi level the density of states, per eV and atom and averaged over about 0.1 eV, is highest (1.77) at the lower end of that range. Within 1.5 eV of the Fermi level it is lowest (0.11) at +0.90 eV."]}, "run_times": {"this_property": ["Our DFT code, r²SCAN single point with density of states (10 atoms, 637 k-points, 3,456-point k-mesh for the density of states): 12 s on 16 vCPUs (AMD EPYC)."]}}